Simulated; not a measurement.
{"formula": "Cu2SO4", "space_group": "Fddd", "property": "large polarons", "method": {"name": "r²SCAN+rVV10, by Fröhlich's model and Feynman's solution of it, from the band masses, the Born charges and the vibrations at Γ, with the response to a field in r²SCAN", "program": "dft", "known_error": "In our tests on six simple semiconductors and halides, the electrons' coupling lay within 20% of the value that follows from measurements in five (listed by Devreese, arXiv:cond-mat/0004497) and was half of it in CuCl (whose measured phonon we took from memory), and holes, edges of d or f bands and compounds of Pb, Bi or Po weren't tested."}, "notes": ["Masses are in electron masses, at the polar phonons' energy from each band edge, and α is the Fröhlich coupling. The model leaves out short-range forces, which can trap a carrier whatever its α.", "Here k is in the reciprocal vectors of the cell that is given.", "The remaining notes are on the crystal's structure and ground state.", "r²SCAN binds monovalent Cu in oxides too weakly against divalent Cu and the metal, by about 0.1 eV for each Cu atom in our test against measurement. So it makes Cu₂O unstable against CuO and Cu, though the real one is stable.", "r²SCAN+rVV10 puts Cu's and Ag's filled d levels too high, so such a compound's gap is typically 0.8 to 1.5 eV too narrow, and can close."], "structure": {"origin_choice": 2, "cell": {"a": 4.298, "b": 10.918, "c": 14.479}, "sites": [["Cu", "16g", 0.125, 0.125, 0.4303], ["S", "8a", 0.125, 0.125, 0.125], ["O", "32h", 0.0709, 0.2971, 0.4355]], "relaxed_in": "r²SCAN+rVV10", "starting_structure": "a calculated one from the Materials Project"}, "values": {"electron_frohlich_coupling": 2.68, "electron_polaron_binding_meV": 102, "electron_polaron_mass_m_e": 1.4, "hole_frohlich_coupling": null, "hole_polaron_binding_meV": null, "hole_polaron_mass_m_e": null, "mean_longitudinal_polar_phonon_meV": 38}, "ground_state": {"method": "r²SCAN+rVV10", "program": "dft", "energy_above_hull_meV_per_atom": 86, "magnetic_order": "none"}, "notes_on_the_results": {"notes": ["ε∞ is 3.76 and ε₀ is 7.67, and 1/ε∞ − 1/ε₀, as a mean over directions, is 0.132. The longitudinal polar modes that screen most lie between 17 and 143 meV. One mean stands for them only roughly.", "Electrons, at Γ: the conductivity mass is 0.83, and α uses ⟨√m⟩² = 0.88. Summed over the polar modes, α is 2.68, and with a mean phonon of 37 meV the length √(ħ/2mω) is 10.9 Å. The polaron is bound by 102 meV, and its mass is 1.4.", "Holes, at a point near k = (0.18, 1, 1): the conductivity mass is 2.6, and α uses ⟨√m⟩² = 2.7. Summed over the polar modes, α is 4.66, and with a mean phonon of 37 meV the length √(ħ/2mω) is 6.1 Å. The polaron is bound by 186 meV, and its mass is 9.3. None of these numbers for the holes counts as a value, since in r²SCAN+rVV10 another valley at a point near k = (0, 0.88, 0), or a flat stretch of the band, lies within 0.05 eV of their edge, and the model leaves that out."]}, "run_times": {"this_property": ["r²SCAN+rVV10 finite-difference Γ-point phonons with their ground state (14 atoms, 160 k-points): 73 s on 16 vCPUs (AMD EPYC).", "r²SCAN DFPT permittivity and Born charges with their ground state (14 atoms, 160 k-points, further k-points of its own for the field's response): 26 s on 16 vCPUs (AMD EPYC).", "r²SCAN+rVV10 single point with band energies, 2 runs (14 atoms, 81 k-points): 7 s (bands at 49 k-points) and 11 s (bands at 91 k-points) on 16 vCPUs (AMD EPYC).", "r²SCAN+rVV10 single point with band energies, 2 runs (14 atoms, 81 k-points): 7 s (bands at 7 k-points) and 8 s (bands at 14 k-points) on 4 vCPUs (AMD EPYC).", "Together these used 32 vCPU-minutes."]}}